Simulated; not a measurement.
{"formula": "NaAuPaTe3", "space_group": "P2_1/m", "property": "refractive index and optical absorption", "method": {"name": "r²SCAN+rVV10 by independent particles, moved to HSE06's gap, without excitons, local fields, phonons or spin–orbit coupling", "program": "dft", "known_error": "We have no test on magnets, and in our tests on 54 other crystals with direct gaps over 1.2 eV, it missed the refractive index measured below the gap by 3% on average."}, "notes": ["Spin–orbit coupling, which is left out, splits a partly filled f shell, and may change the gap and this spectrum markedly.", "The onsets share the error of HSE06's gap. We have no test on such magnets, and in our tests on four magnetic dioxides of actinides HSE06 missed the measured gap by 0.3 eV on average.", "The remaining notes are on the crystal's structure and ground state.", "Few compounds of Pa have been made, so a missing competing phase is likelier than usual.", "A partly filled 5f shell has several states in r²SCAN, and a calculation can end in one that is up to 0.1 eV per atom above the lowest, with another gap and another ranking of the magnetic orders.", "The ground state's band edges weren't searched for again with spin–orbit coupling, so its gap with that may be too wide. The ground state's two gaps alone don't show whether spin–orbit coupling has inverted the bands.", "Without spin–orbit coupling, a narrow gap in r²SCAN+rVV10 of a compound of Sb, Te, Hg or Tl can be too wide as well as too narrow.", "With spin–orbit coupling a gap in r²SCAN+rVV10 is usually too narrow, unless the bands are inverted, so it needn't be nearer the real one than the gap without.", "r²SCAN+rVV10 can choose the wrong magnetic order, or give one to a crystal that really has none."], "caution": "Some of these results are doubtful; see the notes after them.", "structure": {"cell": {"a": 8.424, "b": 4.361, "c": 10.355, "beta": 105.64}, "sites": [["Na", "2e", 0.2274, 0.25, 0.2884], ["Au", "2e", 0.1012, 0.25, 0.5893], ["Pa", "2e", 0.6896, 0.25, 0.1753], ["Te", "2e", 0.062, 0.25, 0.8465], ["Te", "2e", 0.5835, 0.25, 0.8574], ["Te", "2e", 0.722, 0.25, 0.4731]], "relaxed_in": "r²SCAN+rVV10", "starting_structure": "a calculated one from the Alexandria database"}, "values": {"refractive_index_at_long_wavelengths": 3.09, "electronic_permittivity": 9.54, "refractive_index_at_589_nm": 3.58, "refractive_index_at_589_nm_by_polarisation": {"at 35° from b": 3.51, "at 44° from c": 3.54, "at 44° from a": 3.69}, "birefringence_at_long_wavelengths": 0.21, "birefringence_at_589_nm": 0.185, "abbe_number": null, "onset_of_direct_absorption_at_1_per_μm_eV": 0.93, "onset_above_band_gap_eV": 0.16, "onset_of_direct_absorption_at_10_per_μm_eV": 2.23, "direct_absorption_at_589_nm_per_μm": 8.0, "efficiency_of_an_ideal_solar_cell_0.5_μm_thick_by_direct_absorption_percent": 22.2}, "ground_state": {"method": "r²SCAN+rVV10", "program": "dft", "energy_above_hull_meV_per_atom": 42, "magnetic_order": "antiferromagnetic"}, "notes_on_the_results": {"notes": ["Every transition is moved up by 0.33 eV, which makes the least direct gap 0.81 eV, as in HSE06. The band gap in HSE06 is 0.77 eV, and without phonons nothing is absorbed between the two. The spectrum's run in the DFT code moved the transitions up by 0.23 eV, and our own script moved them from there to HSE06's direct gap, keeping their dipoles and finding the change in ε₁ by the Kramers–Kronig relation.", "The transition across r²SCAN+rVV10's least direct gap is weak: its Kane energy 2|p|²/m is 0.07 eV, as a mean over polarisations. The first transition at that point whose mean Kane energy is 1 eV or more lies 1.82 eV higher.", "Some polarisation reaches 1 per μm at 0.83 eV, and at 1.13 eV all of them do, a spread of 0.30 eV. The first polarisation lies at 46° from c and the last at 34° from c, 79° apart.", "Up to 8 eV, the mean ε₂, smoothed by 0.1 eV, has peaks of 1.6 at 1.1 eV, 11 at 3.3 eV and 8.6 at 6.0 eV.", "Light of 589 nm lies above the direct gap, so the index there is the real part of a complex one, which we haven't tested and which can change fast with the wavelength. The mean index rises by 0.2793 from 656 to 486 nm, for an Abbe number of 9.2, which doesn't count, since the crystal absorbs at or near those wavelengths.", "The mean indices, the absorption, its onsets and the efficiency are from n and k averaged over the three principal polarisations, whose permittivities are the eigenvalues of the complex tensor. The electronic permittivity is the mean of those eigenvalues in the static limit, and so needn't be the mean index squared. At 589 nm the three polarisations have indices of 3.53, 3.53 and 3.69, and coefficients 4πk/λ of 9.2, 6.1 and 8.6 per μm. The principal polarisations aren't all linear here, so their indices differ from those of linear ones, which give the birefringence. The onsets that are given for single polarisations are for linear ones, which needn't be these. Where the polarisations differ much, a real film or powder can be far from their mean, depending on its grains' size and orientation.", "Sunlight (AM1.5G) offers 56.2 mA/cm² above the band gap of 0.77 eV, of which a film 500 nm thick on a mirror, with no reflection at its front, absorbs 49.5. With only the radiative loss of a perfect absorber with that gap, a film's efficiency would be 22.2%.", "In a magnet one shift for all transitions is crude, and those within an ion's own shell, which colour many such crystals, are missing. With Pa, spin–orbit coupling could lower the edge by anything from almost nothing to about 1.2 eV, and no value from this spectrum is corrected for that. If p, d or f levels of Au, Pa and Te form a band edge, spin–orbit coupling mixes them, which can brighten a weak or forbidden transition, though not one that parity forbids, and can shrink the spread between polarisations. r²SCAN+rVV10 misplaces the f levels of Pa, so the transitions from or to them are unreliable.", "The HSE06 gap to which the spectrum is moved is itself unsure. Another state of the electrons lies only 0.4 meV per atom above the one that is taken, and has other magnetic moments and a gap of about 0.7 eV, so the shift hangs on a very small difference in energy.", "The remaining notes are on the crystal's structure and ground state.", "The ground state's moments on protactinium are the spins alone, without the orbital moments that spin–orbit coupling brings. The real moments on protactinium, and their order, may be quite different, or they may vanish.", "Against the structure on which the magnetic orders were first compared, the lowest one's relaxation strains the crystal by up to 2.1% and shifts atoms by up to 0.09 Å."]}, "run_times": {"this_property": ["HSE06 single point with band energies, 2 runs (24 atoms, 12 k-points, bands at 7 k-points, spin-polarised): 43 to 63 min each on 32 vCPUs (Intel Xeon).", "PBEsol+U single point, 2 runs (24 atoms, 4 k-points, spin-polarised): 49 s to 15 min each on 4 vCPUs (Intel Xeon).", "PBEsol+U search for the lowest filling of the orbitals (24 atoms, 4 k-points, spin-polarised, light settings): 14 min on 4 vCPUs (Intel Xeon).", "r²SCAN+rVV10 single point with independent-particle optics, 2 runs (24 atoms, 72 k-points, spin-polarised): 17 min (1 k-point for the optics, 80 empty bands) and 73 min (176 empty bands, k·p interpolation between the k-points) on 32 vCPUs (Intel Xeon).", "r²SCAN+rVV10 single point with independent-particle optics, with its SCF unconverged (24 atoms, 72 k-points, 1 k-point for the optics, 80 empty bands, spin-polarised): 4.2 min on 16 vCPUs (AMD EPYC).", "Together these used 108 vCPU-hours.", "Of these, the runs added for an absorption spectrum (methods run: r²SCAN+rVV10) used 49 vCPU-hours.", "A calculation may also rest on runs that weren't added for it."]}}